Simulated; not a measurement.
{"formula": "Rb3LaY2S6", "space_group": "C2/m", "property": "relaxed structure and formation energy", "method": {"name": "r²SCAN+rVV10", "program": "dft"}, "notes": ["A learned potential took the relaxation's first steps, and DFT finished it. No distortion of lower symmetry was looked for, except any that an order of spins or orbitals brings, so the crystal may be unstable against one.", "The hull is built from a list of measured and predicted phases of these elements, in the same method. Most of those were relaxed by a learned potential and then loosely by DFT, which in a few left the potential's cell as it was.", "In our tests the cohesive energies of 22 transition metals missed by 0.4 eV per atom on average, and a compound carries its elements' errors in proportion.", "A label such as Rb1 counts that element's sites, in the structure's order.", "The formation energy is relative to bcc Rb, double hcp La, hcp Y (ferromagnetic in r²SCAN+rVV10, unlike the real metal; the moments lower that metal by about 40 meV per Y atom) and orthorhombic S₈.", "Our list of phases has no other structure of this formula, so none was compared.", "The gap in r²SCAN+rVV10 is typically 20 to 30% too narrow, by our tests."], "structure": {"cell": {"a": 7.153, "b": 12.389, "c": 7.976, "beta": 107.42}, "sites": [["Rb", "2a", 0, 0, 0], ["Rb", "4g", 0, 0.3355, 0], ["La", "2d", 0, 0.5, 0.5], ["Y", "4h", 0, 0.1668, 0.5], ["S", "4i", 0.2196, 0, 0.6957], ["S", "8j", 0.2384, 0.3271, 0.6963]], "relaxed_in": "r²SCAN+rVV10", "before_relaxation": {"source": "a calculated one from the Alexandria database", "space_group": "C2/m", "cell": {"a": 7.212, "b": 12.492, "c": 8.065, "beta": 107.36}, "sites": [["Rb", "2a", 0, 0, 0], ["Rb", "4g", 0, 0.3345, 0], ["La", "2d", 0, 0.5, 0.5], ["Y", "4h", 0, 0.1668, 0.5], ["S", "4i", 0.2197, 0, 0.6937], ["S", "8j", 0.2371, 0.3276, 0.6939]]}}, "values": {"formation_energy_eV_per_atom": -2.178, "energy_above_hull_meV_per_atom": 7, "cohesive_energy_eV_per_atom": 5.0, "band_gap_eV": 2.75, "gap_is_direct": false, "least_direct_gap_eV": 3.01, "density_g_per_cm3": 3.77, "volume_Å3_per_atom": 28.1, "magnetic_order": "none", "dimensions_of_bonding": 3, "is_polar": false, "nearest_neighbours_Å": {"Y–S": 2.78, "La–S": 2.89, "Rb–S": 3.26}, "neighbours": {"Rb1": "6 S (2 at 3.26 and 4 at 3.35 Å) [RbS₆ octahedron, angles 76 to 104°]", "Rb2": "6 S (2 at 3.27, 2 at 3.34 and 2 at 3.36 Å) [RbS₆ octahedron, angles 75 to 105°]", "La": "6 S at 2.89 Å [LaS₆ octahedron, angles 84 to 96°]", "Y": "6 S at 2.78 Å [YS₆ octahedron, angles 84 to 94°]", "S1": "2 Y at 2.78 Å, 1 La at 2.89 Å and 3 Rb (1 at 3.26 and 2 at 3.34 Å)", "S2": "2 Y at 2.78 Å, 1 La at 2.89 Å and 3 Rb (1 at 3.27, 1 at 3.35 and 1 at 3.36 Å)"}, "lowest_mixture_of_other_formulas": [{"formula": "RbYS2", "space_group": "R-3m", "share_of_atoms": 0.667, "formation_energy_eV_per_atom": -2.182, "structure_is_from": "the Materials Project"}, {"formula": "RbLaS2", "space_group": "R-3m", "share_of_atoms": 0.333, "formation_energy_eV_per_atom": -2.191, "structure_is_from": "the Materials Project"}], "energy_above_that_mixture_meV_per_atom": 7}, "notes_on_the_results": {"notes": ["Through its 6 S, La shares edges with 6 Y. Through its 6 S, Y shares edges with 3 La and 3 Y. That count leaves out Rb.", "No moments survive from a start with parallel spins.", "The band gap is indirect, from Γ to the zone-boundary point k = (0, 1, 0). The least direct gap lies at the zone-boundary point k = (0.5, 0.5, −0.5). Here k is in the reciprocal axes of the conventional cell."], "on_the_method": {"known_error": "On compounds with a large volume per atom in our tests, it missed measured formation enthalpies by 0.06 eV per atom and volumes by 1.7% on average. Its competing phases and elements may have used any of our builds. Put on one zero, their energies agreed within 0.13 meV per atom in nine of ten, but about one magnetic run in fifty ended in another state."}}, "run_times": {"relaxation_and_ground_state": ["The learned potential PET-MAD, first guess at the structure, which DFT may not use (12 atoms): 11 s on 4 vCPUs (AMD EPYC).", "r²SCAN+rVV10 single point (12 atoms, 30 k-points, spin-polarised): 27 s on 4 vCPUs (Intel Xeon).", "r²SCAN+rVV10 single point (12 atoms, 108 k-points): 10 s on 16 vCPUs (Intel Xeon).", "r²SCAN+rVV10 relaxation (12 atoms, 30 k-points, 5 steps): 6 s on 16 vCPUs (AMD EPYC).", "r²SCAN+rVV10 single point with band energies, 3 runs (12 atoms, 30 k-points): from 8 s (bands at 69 k-points) to 10 s (bands at 47 k-points) on 16 vCPUs (Intel Xeon), summing to 26 s.", "Together these used 14 vCPU-minutes."]}}